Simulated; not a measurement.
{"formula": "CoTa2O6", "space_group": "P4_2/mnm", "property": "the electronic and static permittivities, Born charges and optical vibrations at Γ", "method": {"name": "the dielectric response, starting from the crystal as relaxed in PBE+U (U = 3.32 eV on Co)", "program": "our DFT code", "run_in": "PBE+U", "as_run": ["Our DFT code calculated the response to a field and the vibrations at Γ by perturbation theory in PBE+U, for the relaxed crystal, in its magnetic order and averaged over that order's domains."], "by_quantity": ["birefringence: PBE+U, of the electrons alone, at long wavelengths; in size", "refractive index: PBE+U, of the electrons alone, at long wavelengths"], "in_general": "Perturbation theory gives the electronic permittivity and, except in most magnets, the Born charges. Where it can't take the ground state's functional, another stands in. Harmonic vibrations give the ions' part. Against measurements, r²SCAN's electronic permittivity was typically 5% off (HSE06's 2%), at worst 31% high or 66% low, and the top frequency 3%. Across 120 crystals, r²SCAN's static permittivity was typically 4% off below 20, and 21% above. Our DFT code gives the electrons' response and force constants. A repeat uses VASP. Our own scripts take slopes where runs give only forces or Berry phases, impose symmetry and sum rules, find the modes, and apply Gonze and Lee's formulas."}, "notes": ["Our DFT code calculated the response to a field and the vibrations at Γ by perturbation theory in PBE+U, for the relaxed crystal, in its magnetic order and averaged over that order's domains."], "values": {"electronic_permittivity": 5.7, "static_permittivity": 35.2, "refractive_index": 2.387, "birefringence": 0.08, "lowest_optical_vibration_at_Γ_in_cm⁻¹": 28, "highest_vibration_at_Γ_without_the_longitudinal_shift_in_cm⁻¹": 850, "highest_vibration_at_Γ_with_the_longitudinal_shift_in_cm⁻¹": 850}, "structure": {"cell": {"a": 4.804, "c": 9.206}, "sites": [["Co", "2a", 0, 0, 0], ["Ta", "4e", 0, 0, 0.3307], ["O", "4f", 0.3124, 0.3124, 0], ["O", "8j", 0.2948, 0.2948, 0.3224]], "relaxed_in": "PBE+U (U = 3.32 eV on Co)", "starting_structure": "a measured one from the Crystallography Open Database"}, "notes_on_the_results": {"notes": ["Electronic permittivity ε∞, with the ions held: 5.57 in the plane of a and b and 5.95 along c, with a mean of 5.70. Well below the gap and above the vibrations, the mean gives a refractive index of 2.387, and the birefringence is 0.080, with the higher index for a field along c.", "Born charges in e, as means over directions: Co +2.44 (principal values +1.97, +2.40 and +2.95), Ta +7.40 (principal values +6.25, +7.95 and +8.00), O1 −2.73 (principal values −4.02, −2.96 and −1.22), O2 −2.95 (principal values −5.40, −2.15 and −1.28).", "Static permittivity, with the ions free and the cell held: 35.1 in the plane of a and b and 35.4 along c, with a mean of 35.2. Of the 29.5 that the ions add to the mean, 15.2 comes from the vibration at 205 cm⁻¹ (kinetic energy 62% O and 28% Ta) and 9.46 from that at 262 cm⁻¹ (81% O and 13% Ta). The polar vibrations' mean frequency, weighted by what each adds and taken over inverse squares, is 233 cm⁻¹.", "Optical vibrations at Γ, without the longitudinal shift, run from 28 to 850 cm⁻¹, and number 51. The lowest one's kinetic energy is 99% Ta, and the highest one's 99% O. With the field that a long polar wave brings, the polar vibrations reach 838 cm⁻¹ at most, so the highest frequency is still the 850 of one that isn't polar."]}, "run_times": {"this_calculation": ["Our DFT code, PBE+U DFPT Γ-point phonons, permittivity and Born charges with their ground state (36 atoms, 32 k-points, 32-point k-mesh for the field's response in a reduced basis, spin-polarised): 2.3 h on 16 vCPUs (Intel Xeon)."]}}